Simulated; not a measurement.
{"formula": "Na2BePH", "space_group": "P2_1/m", "property": "electric field gradients and quadrupole couplings", "method": {"name": "r²SCAN", "program": "dft", "known_error": "In our tests on 74 crystals, 83 quadrupole couplings of various elements lay typically 10% from the measured ones, and within 25% four times in five, though small ones can be far off."}, "notes": ["The gradients are for atoms at rest. Vzz is the tensor's principal value of largest size. A coupling is the size of eQVzz/h, for the isotope's tabulated quadrupole moment Q (Stone, IAEA, INDC(NDS)-0833, 2021). A site's number counts its element's sites in the structure's order.", "Our tests had no ²H.", "The remaining notes are on the crystal's structure and ground state.", "The gap in r²SCAN is typically 20 to 30% too narrow, by our tests."], "values": {"sites": {"Na1": {"Vzz_1e21_V_per_m2": -0.75, "asymmetry": 0.52, "Vzz_axis": "towards a neighbouring P", "isotope": "23Na", "quadrupole_coupling_size_MHz": 1.88, "highest_NQR_line_MHz": 0.981}, "Na2": {"Vzz_1e21_V_per_m2": -0.5, "asymmetry": 0.51, "Vzz_axis": "at 50° to the line to its nearest atom, an H", "isotope": "23Na", "quadrupole_coupling_size_MHz": 1.25, "highest_NQR_line_MHz": 0.65}, "Be": {"Vzz_1e21_V_per_m2": 1.1, "asymmetry": 0.34, "isotope": "9Be", "quadrupole_coupling_size_MHz": 1.41, "highest_NQR_line_MHz": 0.718}, "P": {"Vzz_1e21_V_per_m2": 3.08, "asymmetry": 0.31}, "H": {"Vzz_1e21_V_per_m2": 0.85, "asymmetry": 0.09, "isotope": "2H", "quadrupole_coupling_size_MHz": 0.059, "highest_NQR_line_MHz": 0.046}}}, "structure": {"cell": {"a": 5.847, "b": 3.672, "c": 8.123, "beta": 109.74}, "sites": [["Na", "2e", 0.1817, 0.25, 0.4077], ["Na", "2e", 0.2246, 0.25, 0.9515], ["Be", "2e", 0.5483, 0.25, 0.7575], ["P", "2e", 0.6374, 0.25, 0.2861], ["H", "2e", 0.8142, 0.25, 0.8342]], "relaxed_in": "r²SCAN", "starting_structure": "a calculated one from the Alexandria database"}, "ground_state": {"method": "r²SCAN", "program": "dft", "energy_above_hull_meV_per_atom": 32, "magnetic_order": "none"}, "run_times": {"this_property": ["r²SCAN single point with electric field gradients (10 atoms, 240 k-points): 18 s on 4 vCPUs (Intel Xeon)."]}}